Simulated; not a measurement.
{"formula": "Y6NiSb2", "space_group": "P-62m", "property": "relaxed structure and formation energy", "method": {"name": "r²SCAN+rVV10", "program": "dft", "known_error": "On compounds with a large volume per atom in our tests, it missed measured formation enthalpies by 0.06 eV per atom and volumes by 1.7% on average. Its competing phases and elements may have used any of our builds. Put on one zero, their energies agreed within 0.13 meV per atom in nine of ten, but about one magnetic run in fifty ended in another state."}, "notes": ["A learned potential took the relaxation's first steps, and DFT finished it. No distortion of lower symmetry was looked for, except any that an order of spins or orbitals brings, so the crystal may be unstable against one.", "The values with spin–orbit coupling rest on a further run, with no atom moved and the spins started along c. All the others leave it out.", "The hull is built from a list of measured and predicted phases of these elements, in the same method. Most of those were relaxed by a learned potential and then loosely by DFT, which in a few left the potential's cell as it was.", "In our tests the cohesive energies of 22 transition metals missed by 0.4 eV per atom on average, and a compound carries its elements' errors in proportion.", "The states at the Fermi level are averaged over about 0.1 eV.", "A label such as Y1 counts that element's sites, in the structure's order.", "Our list of phases has no other structure of this formula, so none was compared.", "r²SCAN+rVV10 can give a metal moments that are too large, or that the real one lacks, and can choose the wrong order."], "values": {"formation_energy_eV_per_atom": -0.752, "energy_above_hull_meV_per_atom": 9, "cohesive_energy_eV_per_atom": 4.81, "band_gap_eV": 0.0, "states_at_fermi_level_per_eV_per_atom": 0.57, "unenhanced_sommerfeld_coefficient_mJ_per_K2_per_mol_of_atoms": 1.33, "density_g_per_cm3": 5.76, "volume_Å3_per_atom": 26.78, "magnetic_order": "ferromagnetic", "kind_of_order_is_decided_in_this_method": true, "net_moment_μB_per_formula_unit": 4.41, "formation_energy_with_spin_orbit_eV_per_atom": -0.752, "band_gap_with_spin_orbit_eV": 0.0, "states_at_fermi_level_with_spin_orbit_per_eV_per_atom": 0.57, "dimensions_of_bonding": 3, "is_polar": false, "nearest_neighbours_Å": {"Y–Ni": 2.83, "Y–Sb": 3.23}, "neighbours": {"Y1": "4 Sb at 3.23 Å, 1 Ni at 3.36 Å and 6 Y (4 at 3.56 and 2 at 3.58 Å)", "Y2": "2 Ni at 2.83 Å (92° apart), 2 Sb at 3.23 Å and 8 Y (2 at 3.41, 4 at 3.56 and 2 at 3.58 Å)", "Ni": "9 Y (6 at 2.83 and 3 at 3.36 Å)", "Sb": "9 Y at 3.23 Å"}, "lowest_mixture_of_other_formulas": [{"formula": "Y5NiSb2", "space_group": "Pnma", "share_of_atoms": 0.889, "formation_energy_eV_per_atom": -0.856, "structure_is_by_analogy": true}, {"formula": "Y", "share_of_atoms": 0.111}], "energy_above_that_mixture_meV_per_atom": 9}, "structure": {"cell": {"a": 8.273, "c": 4.066}, "sites": [["Y", "3f", 0.4058, 0, 0], ["Y", "3g", 0.7622, 0, 0.5], ["Ni", "1a", 0, 0, 0], ["Sb", "2d", "1/3", "2/3", 0.5]], "relaxed_in": "r²SCAN+rVV10", "before_relaxation": {"source": "a calculated one from the Alexandria database", "space_group": "P-62m", "cell": {"a": 8.335, "c": 4.058}, "sites": [["Y", "3f", 0.4036, 0, 0], ["Y", "3g", 0.7613, 0, 0.5], ["Ni", "1a", 0, 0, 0], ["Sb", "2d", "1/3", "2/3", 0.5]]}}, "notes_on_the_results": {"notes": ["The formation energy is relative to hcp Y (ferromagnetic in r²SCAN+rVV10, unlike the real metal; the moments lower that metal by about 40 meV per Y atom), ferromagnetic fcc Ni and rhombohedral Sb.", "The relaxed crystal is itself among the listed phases, one built by analogy."]}, "run_times": {"relaxation_and_ground_state": ["The learned potential PET-OMat, first guess at the structure, which DFT may not use (9 atoms): 11 s on 4 vCPUs (AMD EPYC).", "r²SCAN+rVV10 single point, 7 runs (9 atoms): from 22 s (250 k-points, light settings) to 48 s (250 k-points, spin-polarised, light settings) on 4 vCPUs (AMD EPYC), summing to 4.3 min.", "r²SCAN+rVV10 single point, 3 runs (9 atoms, spin-polarised): from 16 s (250 k-points, light settings) to 21 s (432 k-points) on 16 vCPUs (AMD EPYC), summing to 53 s.", "r²SCAN+rVV10 relaxation, 2 runs (9 atoms, 225 k-points): 11 s (6 steps) and 18 s (spin-polarised, 5 steps) on 16 vCPUs (AMD EPYC).", "r²SCAN+rVV10 single point with band energies (9 atoms, 432 k-points, bands at 98 k-points, spin-polarised): 28 s on 16 vCPUs (AMD EPYC).", "r²SCAN+rVV10 single point with density of states (9 atoms, 112 k-points, 896-point k-mesh for the density of states, spin-polarised): 17 s on 16 vCPUs (AMD EPYC).", "r²SCAN+rVV10+SOC single point with density of states (9 atoms, 112 k-points, 896-point k-mesh for the density of states): 24 s on 16 vCPUs (AMD EPYC).", "Together these used 58 vCPU-minutes."]}}